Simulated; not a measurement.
{"formula": "LaPtBi", "space_group": "P6_3mc", "property": "Bader charges", "method": {"name": "r²SCAN+rVV10, with Bader's analysis of the density", "program": "our DFT code", "known_error": "In our tests on over 100 crystals, our DFT code's and VASP's mean charges of an element differed by 0.01 e in the median, and by about 0.3 e at most, in perchlorates, where our DFT code's match a calculation with all the electrons."}, "notes": ["A Bader charge is not an oxidation state: in a salt it's usually smaller, and in an alloy it also counts how the atoms share the space.", "Our own script averages the atoms' charges, and gives any maximum of the density on a bond between two like atoms of a non-metal or metalloid to those atoms.", "Electrons between the atoms, as in an electride, count as an atom's unless the density has a maximum there.", "The values leave out spin–orbit coupling."], "values": {"mean_charges_e": {"La": 1.59, "Pt": -1.26, "Bi": -0.33}, "mean_basin_volumes_Å3": {"La": 22.3, "Pt": 27.6, "Bi": 28.3}}, "structure": {"cell": {"a": 4.702, "c": 8.171}, "sites": [["La", "2a", 0, 0, 0], ["Pt", "2b", "1/3", "2/3", 0.1926], ["Bi", "2b", "1/3", "2/3", 0.7636]], "relaxed_in": "r²SCAN+rVV10", "starting_structure": "a calculated one from the Alexandria database"}, "ground_state": {"method": "r²SCAN+rVV10", "program": "our DFT code", "energy_above_hull_meV_per_atom": 68, "magnetic_order": "none"}, "notes_on_the_results": {"notes": ["The remaining notes are on the crystal's structure and ground state.", "The crystal lies 68 meV per atom above another structure of this formula, one from the Materials Project in space group F-43m.", "Spin–orbit coupling takes the ground state's density of states at the Fermi level from 0.11 to 0.00 per eV per atom."]}, "run_times": {"this_property": ["Our DFT code, r²SCAN+rVV10 single point with Bader charges (6 atoms, 726 k-points): 35 s on 4 vCPUs (Intel Xeon)."]}}